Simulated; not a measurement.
{"formula": "GdAsO3", "space_group": "P2_1/c", "property": "electric field gradients and quadrupole couplings", "method": {"name": "r²SCAN", "program": "dft", "known_error": "In our tests on 74 crystals, none a known magnet or with a U, 83 quadrupole couplings lay typically 10% from the measured ones, but small ones can be far off, and in four salts with nearly degenerate d orbitals Fe's Mössbauer splittings were mostly 1.6 to 3 times too large."}, "notes": ["The gradients are for atoms at rest. Vzz is the tensor's principal value of largest size. A coupling is the size of eQVzz/h, for the isotope's tabulated quadrupole moment Q (Stone, IAEA, INDC(NDS)-0833, 2021). A site's number counts its element's sites in the structure's order.", "Spin–orbit coupling is left out, which can move the gradients at and beside Gd. In our tests it moved some heavy elements' by next to nothing, and Bi's in Bi₂Se₃ by over half.", "The gradient at Gd is less sure than the known error says: in our tests on three metals, Gd's was 0.4 to 1.6 times the measured one.", "The gradients are those of the magnetic state, whose order, uneven filling of the orbitals or slight distortion can give a site a gradient or an asymmetry that the structure's symmetry forbids. Where it makes a site's atoms differ, the largest is given. An NQR line leaves out the hyperfine field of that order, which would split it.", "The remaining notes are on the crystal's structure and ground state.", "The gap in r²SCAN is typically 20 to 30% too narrow, by our tests.", "r²SCAN can choose the wrong magnetic order, or give one to a crystal that really has none."], "caution": "The crystal's structure or ground state is in some doubt; see the notes after the results.", "values": {"sites": {"Gd": {"Vzz_1e21_V_per_m2": 9.8, "asymmetry": 0.72, "isotope": "155Gd", "quadrupole_coupling_size_MHz": 301, "highest_NQR_line_MHz": 163}, "As": {"Vzz_1e21_V_per_m2": -27.1, "asymmetry": 0.14, "Vzz_axis": "at 64° to its shortest bond (to O)", "isotope": "75As", "quadrupole_coupling_size_MHz": 204, "highest_NQR_line_MHz": 102}, "O1": {"Vzz_1e21_V_per_m2": 7.55, "asymmetry": 0.36, "isotope": "17O", "quadrupole_coupling_size_MHz": 4.68, "highest_NQR_line_MHz": 1.37}, "O2": {"Vzz_1e21_V_per_m2": 8.52, "asymmetry": 0.12, "isotope": "17O", "quadrupole_coupling_size_MHz": 5.27, "highest_NQR_line_MHz": 1.58}, "O3": {"Vzz_1e21_V_per_m2": 8.32, "asymmetry": 0.06, "isotope": "17O", "quadrupole_coupling_size_MHz": 5.15, "highest_NQR_line_MHz": 1.54}}}, "structure": {"cell": {"a": 4.305, "b": 11.526, "c": 6.706, "beta": 128.72}, "sites": [["Gd", "4e", 0.2777, 0.1506, 0.2219], ["As", "4e", 0.278, 0.0706, 0.7425], ["O", "4e", -0.1009, 0.0559, 0.7701], ["O", "4e", 0.0599, 0.1709, 0.4885], ["O", "4e", 0.4373, 0.6754, 0.513]], "relaxed_in": "r²SCAN", "starting_structure": "a calculated one from the Alexandria database"}, "ground_state": {"method": "r²SCAN", "program": "dft", "energy_above_hull_meV_per_atom": 43, "magnetic_order": "ferromagnetic", "kind_of_order_is_decided_in_this_method": false}, "notes_on_the_results": {"notes": ["Among the atoms of As, Vzz lies along 2 different directions.", "By Löwdin's projections, As's p orbital along the axis of Vzz holds 1.01 electrons, and the two across it 0.63 each on average. These counts move charge from anions to cations, so they compare only between sites with like neighbours, and to about 0.03 electron. In our tests such counts followed large changes of a gradient, but not always those of about 10%.", "The remaining notes are on the crystal's structure and ground state.", "The crystal's relaxation moved far from the starting structure.", "The magnetic order is undecided, since the lowest states are too close to rank with confidence.", "The gap depends on the order: in r²SCAN and on the same k-points, another state, with opposed spins and no net moment, has a gap that is 0.08 eV wider."]}, "run_times": {"this_property": ["r²SCAN single point with electric field gradients (20 atoms, 168 k-points, spin-polarised): 95 s on 16 vCPUs (Intel Xeon).", "r²SCAN single point (20 atoms, 168 k-points, spin-polarised): 1.9 min on 16 vCPUs (Intel Xeon).", "Together these used 55 vCPU-minutes."]}}